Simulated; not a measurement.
{"formula": "IBr", "space_group": "Cmcm", "property": "spin–orbit splittings at the band edges", "method": {"name": "r²SCAN with spin–orbit coupling", "program": "dft", "known_error": "In our tests on 11 semiconductors with no atom heavier than tellurium, r²SCAN's split-off energies were typically 5% under the measured ones (in Carrier and Wei, arXiv:cond-mat/0403409), while its gaps are usually too narrow, and its spin splittings have had only one test against measurement (Sakano et al., arXiv:1205.3005)."}, "notes": ["The bands, and so the gap, were made self-consistent with spin–orbit coupling, with no atom moved.", "The crystal has an inversion, which with time reversal keeps every level twofold, so no band's spins are split.", "Coordinates of k are in the reciprocal axes of the conventional cell.", "The remaining notes are on the crystal's structure and ground state.", "The gap of a halide in r²SCAN+rVV10 is typically 25 to 35% too narrow, by our tests."], "structure": {"cell": {"a": 6.885, "b": 4.889, "c": 8.668}, "sites": [["I", "4a", 0, 0, 0], ["Br", "4c", 0, 0.3367, 0.25]], "relaxed_in": "r²SCAN+rVV10", "starting_structure": "a calculated one from the Alexandria database"}, "values": {"r²SCAN_gap_without_the_coupling_eV": 1.64, "r²SCAN_gap_with_the_coupling_eV": 1.58, "valence_top_at": "near k = (0.37, 0.52, 0.5)", "conduction_bottom_at": "near k = (1, 0, 0.33)", "valence_spin_splitting_meV": 0, "valence_spin_splitting_coefficient_α_eV_Å": 0, "conduction_spin_splitting_meV": 0, "conduction_spin_splitting_coefficient_α_eV_Å": 0}, "ground_state": {"method": "r²SCAN+rVV10", "program": "dft", "energy_above_hull_meV_per_atom": 0, "magnetic_order": "none"}, "notes_on_the_results": {"notes": ["Without the coupling, neither edge is a threefold level that lies clear of the other bands, so no split-off energy is given."]}, "run_times": {"this_property": ["r²SCAN single point, 2 runs (4 atoms): 3 s (64 k-points) and 5 s (288 k-points) on 4 vCPUs (AMD EPYC).", "r²SCAN single point with band energies, 2 runs (4 atoms, 64 k-points): 5 s (bands at 93 k-points) and 5 s (bands at 40 k-points) on 4 vCPUs (AMD EPYC).", "r²SCAN+SOC single point with band energies (4 atoms, 64 k-points, with a search for the band edges over many further k-points): 8 s on 16 vCPUs (AMD EPYC).", "Together these used 3.3 vCPU-minutes."]}}